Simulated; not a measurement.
{"formula": "Cs2PS5", "space_group": "P-1", "property": "electric field gradients and quadrupole couplings", "method": {"name": "r²SCAN+rVV10", "program": "dft", "known_error": "In our tests on 74 crystals, 83 quadrupole couplings of various elements lay typically 10% from the measured ones, and within 25% four times in five, though small ones can be far off."}, "notes": ["The gradients are for atoms at rest. Vzz is the tensor's principal value of largest size. A coupling is the size of eQVzz/h, for the isotope's tabulated quadrupole moment Q (Stone, IAEA, INDC(NDS)-0833, 2021). A site's number counts its element's sites in the structure's order.", "The remaining notes are on the crystal's structure and ground state.", "The gap in r²SCAN+rVV10 is typically 20 to 30% too narrow, by our tests."], "caution": "Some of these results are doubtful; see the notes after them.", "values": {"sites": {"Cs1": {"Vzz_1e21_V_per_m2": -3.21, "asymmetry": 0.54, "isotope": "133Cs", "quadrupole_coupling_size_MHz": 0.266, "highest_NQR_line_MHz": 0.055}, "Cs2": {"Vzz_1e21_V_per_m2": 4.4, "asymmetry": 0.71, "isotope": "133Cs", "quadrupole_coupling_size_MHz": 0.365, "highest_NQR_line_MHz": 0.074}, "P": {"Vzz_1e21_V_per_m2": 4.42, "asymmetry": 0.29}, "S1": {"Vzz_1e21_V_per_m2": 18.7, "asymmetry": 0.15, "Vzz_axis": "towards a neighbouring P", "isotope": "33S", "quadrupole_coupling_size_MHz": 31.3, "highest_NQR_line_MHz": 15.7}, "S2": {"Vzz_1e21_V_per_m2": 18.2, "asymmetry": 0.23, "Vzz_axis": "along c (towards a neighbouring P)", "isotope": "33S", "quadrupole_coupling_size_MHz": 30.6, "highest_NQR_line_MHz": 15.4}, "S3": {"Vzz_1e21_V_per_m2": 18.7, "asymmetry": 0.18, "Vzz_axis": "towards a neighbouring P", "isotope": "33S", "quadrupole_coupling_size_MHz": 31.3, "highest_NQR_line_MHz": 15.8}, "S4": {"Vzz_1e21_V_per_m2": -28.6, "asymmetry": 0.5, "Vzz_axis": "at 88° to its shortest bond (to S)", "isotope": "33S", "quadrupole_coupling_size_MHz": 48.0, "highest_NQR_line_MHz": 25.0}, "S5": {"Vzz_1e21_V_per_m2": 21.6, "asymmetry": 0.95, "Vzz_axis": "at 16° to its shortest bond (to S)", "isotope": "33S", "quadrupole_coupling_size_MHz": 36.2, "highest_NQR_line_MHz": 20.6}}}, "structure": {"cell": {"a": 7.073, "b": 7.157, "c": 9.692, "alpha": 87.45, "beta": 87.64, "gamma": 86.48}, "sites": [["Cs", "2i", 0.1903, 0.3472, 0.3553], ["Cs", "2i", 0.2268, 0.7812, 0.9717], ["P", "2i", 0.2529, 0.2857, 0.7755], ["S", "2i", 0.0292, 0.1664, 0.7042], ["S", "2i", 0.2669, 0.28, 0.984], ["S", "2i", 0.311, 0.5269, 0.6751], ["S", "2i", 0.4152, 0.8966, 0.4575], ["S", "2i", 0.4947, 0.908, 0.2554]], "relaxed_in": "r²SCAN+rVV10", "starting_structure": "a guess, made by putting other elements into another crystal's structure, and relaxing or resizing it with learned potentials"}, "ground_state": {"method": "r²SCAN+rVV10", "program": "dft", "energy_above_hull_meV_per_atom": 0, "magnetic_order": "none"}, "notes_on_the_results": {"notes": ["By Löwdin's projections, S3's p orbital along the axis of Vzz holds 1.17 electrons, and the two across it 1.70 each on average; S4's p orbital along the axis of Vzz holds 1.82 electrons, and the two across it 1.13 each on average; S5's p orbital along the axis of Vzz holds 1.02 electrons, and the two across it 1.60 each on average. These counts move charge from anions to cations, so they compare only between sites with like neighbours, and to about 0.03 electron. In our tests such counts followed large changes of a gradient, but not always those of about 10%.", "Where the asymmetry is near 1, Vzz's sign and axis say little."]}, "run_times": {"this_property": ["r²SCAN+rVV10 single point with electric field gradients (16 atoms, 90 k-points): 10 s on 16 vCPUs (AMD EPYC).", "r²SCAN+rVV10 single point (16 atoms, 90 k-points): 11 s on 16 vCPUs (AMD EPYC).", "Together these used 5.6 vCPU-minutes."]}}